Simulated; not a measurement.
{"formula": "TlAtCl4", "space_group": "Fddd", "property": "refractive index and optical absorption", "method": {"name": "r²SCAN+rVV10 by independent particles, moved to HSE06's gap, without excitons, local fields, phonons or spin–orbit coupling", "program": "dft", "known_error": "In our tests on 54 crystals with direct gaps over 1.2 eV, it missed the refractive index measured below the gap by 3% on average, while Abbe numbers were about a quarter too high, and absorption near the edge was often only half the measured."}, "notes": ["If p, d or f levels of Tl and At form a band edge, spin–orbit coupling mixes them, which can brighten a weak or forbidden transition, though not one that parity forbids, and can shrink the spread between polarisations.", "The onsets share the error of HSE06's gap. In our tests on 150 semiconductors to which it gave 1 to 4 eV, HSE06 missed the measured gap by 0.3 eV on average, and was up to about 1 eV too narrow in ionic ones.", "In our tests on five halides of Tl or Pb, HSE06's gap with the coupling was 0.4 to 1.0 eV narrower than the measured one.", "The remaining notes are on the crystal's structure and ground state.", "Nearly all the compounds of At from which the hull is built are copies of like elements' compounds, so a missing competing phase is likelier than usual.", "Spin–orbit coupling, left out unless a result names it, is strong in At. In our r²SCAN tests it raised four astatides' formation energies by 0.2 eV per At atom, lowered KAtF₄'s by as much, and narrowed the astatides' gaps by up to 0.9 eV.", "Without spin–orbit coupling, the gap in r²SCAN+rVV10 of a halide of Tl or Pb is typically about 10% too narrow."], "caution": "Some of these results are doubtful; see the notes after them.", "values": {"refractive_index_at_long_wavelengths": 2.08, "electronic_permittivity": 4.34, "refractive_index_at_589_nm": 2.19, "refractive_index_at_589_nm_by_polarisation": {"along a": 2.34, "along b": 1.81, "along c": 2.37}, "birefringence_at_long_wavelengths": 0.476, "birefringence_at_589_nm": 0.567, "abbe_number": 13, "onset_of_direct_absorption_at_1_per_μm_eV": 2.99, "onset_above_band_gap_eV": 0.38, "onset_of_direct_absorption_at_10_per_μm_eV": 4.07, "direct_absorption_at_589_nm_per_μm": 0, "efficiency_of_an_ideal_solar_cell_0.5_μm_thick_by_direct_absorption_percent": 3.8}, "structure": {"origin_choice": 2, "cell": {"a": 9.023, "b": 12.372, "c": 14.005}, "sites": [["Tl", "8a", 0.125, 0.125, 0.125], ["At", "8b", 0.125, 0.125, 0.625], ["Cl", "32h", 0.0769, 0.3598, 0.0057]], "relaxed_in": "r²SCAN+rVV10", "starting_structure": "a guess, made by putting other elements into another crystal's structure, with its cell estimated from like compounds, by learned potentials and a fit to DFT's volumes"}, "ground_state": {"method": "r²SCAN+rVV10", "program": "dft", "energy_above_hull_meV_per_atom": 0, "magnetic_order": "none"}, "notes_on_the_results": {"notes": ["Every transition is moved up by 0.76 eV, which makes the least direct gap 2.86 eV, as in HSE06. The band gap in HSE06 is 2.62 eV, and without phonons nothing is absorbed between the two.", "The transition across r²SCAN+rVV10's least direct gap, at Γ, is forbidden or nearly so: its Kane energy 2|p|²/m is under 0.01 eV. The first transition at that point whose mean Kane energy is 1 eV or more lies 1.73 eV higher.", "Some polarisation reaches 1 per μm at 2.98 eV, and at 3.15 eV all of them do, a spread of 0.17 eV. By axis, it is first reached at 3.15 eV along a, 2.98 eV along b and 2.99 eV along c.", "Up to 10 eV, the mean ε₂, smoothed by 0.1 eV, has peaks of 8.9 at 4.6 eV and 5.1 at 7.5 eV.", "Sunlight (AM1.5G) offers 4.9 mA/cm² above the band gap of 2.62 eV, of which a film 500 nm thick on a mirror, with no reflection at its front, absorbs 1.8 by direct transitions. With only the radiative loss of a perfect absorber with that gap, a film's efficiency would be 3.8%.", "Spin–orbit coupling, which is left out, widens the least direct gap by 0.36 eV, and may move the onsets by as much."]}, "run_times": {"this_property": ["HSE06 single point with band energies (12 atoms, 3×3×3 k-mesh, bands at 7 k-points): 47 s on 16 vCPUs (Intel Xeon).", "r²SCAN+rVV10 single point with independent-particle optics, 2 runs (12 atoms, 45 k-points): 62 s (1 k-point for the optics, 24 empty bands) and 8.3 min (68 empty bands, k·p interpolation between the k-points) on 4 vCPUs (Intel Xeon).", "Together these used 50 vCPU-minutes."]}}